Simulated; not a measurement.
{"formula": "CuPO3", "space_group": "R-3", "property": "relaxed structure and formation energy", "method": {"name": "r²SCAN", "program": "dft", "known_error": "On oxides and halides in our tests, it missed measured formation enthalpies by 0.07 eV per atom and volumes by 1% on average. Its competing phases and elements may have used any of our builds. Put on one zero, their energies agreed within 0.13 meV per atom in nine of ten, but about one magnetic run in fifty ended in another state."}, "notes": ["The hull is built from a list of measured and predicted phases of these elements, in the same method. Most of those were relaxed by a learned potential and then loosely by DFT, which in a few left the potential's cell as it was.", "In our tests the cohesive energies of 22 transition metals missed by 0.4 eV per atom on average, and a compound carries its elements' errors in proportion.", "A label such as O1 counts that element's sites, in the structure's order.", "The formation energy is relative to fcc Cu, black P (measured enthalpies usually start from red P or else from white P, which lies higher) and O₂ molecules.", "r²SCAN binds monovalent Cu in oxides too weakly against divalent Cu and the metal, by about 0.1 eV for each Cu atom in our test against measurement. So it makes Cu₂O unstable against CuO and Cu, though the real one is stable.", "r²SCAN puts Cu's and Ag's filled d levels too high, so such a compound's gap is typically 0.8 to 1.5 eV too narrow, and can close."], "caution": "Some of these results are doubtful; see the notes after them.", "structure": {"cell": {"a": 16.669, "c": 5.745}, "sites": [["Cu", "18f", -0.0236, 0.3872, -0.0188], ["P", "18f", 0.0514, 0.2005, -0.0112], ["O", "18f", 0.0406, 0.2406, 0.7676], ["O", "18f", 0.0423, 0.8881, 0.9282], ["O", "18f", 0.0919, 0.2614, 0.1968]], "relaxed_in": "r²SCAN", "before_relaxation": {"source": "a calculated one from the Materials Project", "space_group": "R-3", "cell": {"a": 16.358, "c": 6.682}, "sites": [["Cu", "18f", 0.0014, 0.4033, 0.0522], ["P", "18f", 0.0329, 0.1974, 0.0291], ["O", "18f", 0.0208, 0.2577, 0.8756], ["O", "18f", 0.0626, 0.9009, 0.9323], ["O", "18f", 0.0709, 0.2378, 0.2332]]}}, "values": {"formation_energy_eV_per_atom": -1.702, "energy_above_hull_meV_per_atom": 73, "cohesive_energy_eV_per_atom": 4.86, "band_gap_eV": 2.24, "gap_is_direct": false, "least_direct_gap_eV": 2.35, "density_g_per_cm3": 3.08, "volume_Å3_per_atom": 15.36, "magnetic_order": "none", "dimensions_of_bonding": 3, "is_polar": false, "nearest_neighbours_Å": {"P–O": 1.49, "Cu–O": 1.85}, "neighbours": {"Cu": "3 O (2 at 1.85 and 1 at 2.59 Å, the nearest two 167° apart) and 2 Cu at 2.76 Å [CuO₃, flat, with angles of 80, 88 and 167°]", "P": "4 O (2 at 1.49, 1 at 1.58 and 1 at 1.59 Å)", "O1": "1 P at 1.49 Å and 1 Cu at 1.85 Å (P–O–Cu 133°)", "O2": "2 P at 1.58 and 1.59 Å (142° apart)", "O3": "1 P at 1.49 Å and 2 Cu at 1.85 and 2.59 Å"}, "lowest_mixture_of_other_formulas": [{"formula": "CuP2O6", "space_group": "C2/c", "share_of_atoms": 0.9, "formation_energy_eV_per_atom": -1.973, "structure_is_from": "the Materials Project"}, {"formula": "Cu", "share_of_atoms": 0.1}], "energy_above_that_mixture_meV_per_atom": 73}, "notes_on_the_results": {"notes": ["DFT reaches this structure both by itself and after a learned potential has taken the relaxation's first steps. No distortion of lower symmetry was looked for, except any that an order of spins or orbitals brings, so the crystal may be unstable against one.", "The crystal's relaxation moved far from the starting structure.", "Through its 3 O, Cu shares an edge with 1 Cu, and corners with 3 P. Through its 4 O, P shares corners with 3 Cu and 2 P (P–O–P 142°).", "No moments survive from a start with parallel spins.", "The band gap is indirect, from the zone-boundary point k = (0, 1, 0.5) to Γ. The least direct gap lies at Γ. Here k is in the reciprocal axes of the conventional cell."]}, "run_times": {"relaxation_and_ground_state": ["The learned potential PET-MAD, first guess at the structure, which DFT may not use (30 atoms): 19 s on 4 vCPUs (AMD EPYC).", "r²SCAN single point, 3 runs (30 atoms): from 10 s to 15 s (both of those: 28 k-points, spin-polarised) on 16 vCPUs (AMD EPYC), summing to 37 s.", "r²SCAN relaxation, 3 runs (30 atoms): from 6 s (16 k-points, 2 steps) to 15 s (28 k-points, 8 steps) on 16 vCPUs (AMD EPYC), summing to 35 s.", "r²SCAN single point with band energies, 3 runs (30 atoms, 28 k-points): from 8 s (bands at 25 k-points) to 12 s (bands at 33 k-points) on 16 vCPUs (AMD EPYC), summing to 30 s.", "Together these used 28 vCPU-minutes."]}}